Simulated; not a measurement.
{"formula": "NbVPt4", "space_group": "Pmmm", "property": "magnetic ground state among collinear orders", "method": {"name": "r²SCAN", "program": "dft", "known_error": "On metals of V to Ni other than oxides and halides in our tests, it told rightly whether a magnet has a net moment or is an antiferromagnet in 82 of 96, made strong magnets' net moments 14% too large on average, and gave moments to 13 of 22 that have no magnetic order. Its competing phases and elements may have used any of our builds. Put on one zero, their energies agreed within 0.13 meV per atom in nine of ten, but about one magnetic run in fifty ended in another state."}, "notes": ["The moments are spins alone, and a site's is that within a sphere whose radius is about 0.4 of its atom's shortest bond.", "A label such as Pt2 counts that element's sites, in the structure's order.", "The values with spin–orbit coupling rest on a further run, with no atom moved and the spins started along c. All the others leave it out.", "Plain r²SCAN's moments in the antiferromagnetic metals that we tested were about right where the measured ones are large, but 1 to 2 μB too high where those are about 2 μB or less. Plain r²SCAN also gives moments, small or large, to many metals that have no magnetic order."], "caution": "Some of these results are doubtful; see the notes after them.", "values": {"magnetic_order": "antiferromagnetic", "kind_of_order_is_decided_in_this_method": true, "net_moment_μB_per_formula_unit": 0.0, "site_moments_μB": {"V": [1.26, -1.26], "Pt2": [0.07, -0.07]}, "with_spin_orbit": {"sizes_of_spin_moments_μB": {"V": 1.24}}, "without_it_on_the_same_k_points": {"sizes_of_spin_moments_μB": {"V": 1.27}}, "list_of_orders": [{"order": "spins opposed in all of the V–V pairs at 2.78 Å, all at 3.88 Å and half at 8.44 Å", "energy_meV_per_magnetic_atom": -76}, {"order": "the ground state's order (spins opposed in all of the V–V pairs at 2.78 Å, all at 3.88 Å and none at 8.44 Å)", "energy_meV_per_magnetic_atom": -72}, {"order": "spins opposed in all of the V–V pairs at 2.78 Å, half at 3.88 Å and half at 8.44 Å", "energy_meV_per_magnetic_atom": -63}, {"order": "spins opposed in all of the V–V pairs at 2.78 Å, all at 3.88 Å and all at 8.44 Å", "energy_meV_per_magnetic_atom": -57}, {"order": "parallel spins (0.8 μB on V)", "energy_meV_per_magnetic_atom": 0}]}, "structure": {"cell": {"a": 2.77, "b": 3.912, "c": 8.43}, "sites": [["Nb", "1a", 0, 0, 0], ["V", "1h", 0.5, 0.5, 0.5], ["Pt", "2q", 0, 0, 0.3402], ["Pt", "2t", 0.5, 0.5, 0.1682]], "relaxed_in": "r²SCAN", "starting_structure": "a calculated one from the Open Quantum Materials Database"}, "ground_state": {"method": "r²SCAN", "program": "dft", "energy_above_hull_meV_per_atom": 27}, "notes_on_the_results": {"notes": ["By their coarse meshes of k-points, the list's energies can be several meV off.", "Spins are opposed in all of the V–V pairs at 2.77 Å and in all at 3.91 Å. The spins form alternating (110) layers, 2.3 Å apart.", "This is the lowest state found from 14 collinear starts. The list's distances and energies, per V, are from rougher runs with fewer k-points, on the structure relaxed from parallel spins. With the two compared states relaxed and with the full k-points, this state lies 87 meV per V below parallel spins. The order that is lowest in the list ends 5.7 meV per V above this one. The list leaves out further states, from −50 up."]}}